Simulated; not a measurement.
{"formula": "Sc5Zn4Al", "space_group": "P4/mmm", "property": "plasma frequency and Fermi velocity", "method": {"name": "r²SCAN", "program": "The DFT code and BoltzTraP2 26.3.1", "known_error": "In our tests on 28 metals, its plasma frequencies missed the measured ones by 13% in the median and were mostly too high, most of all in the magnets Fe and FeSn, at 1.7 and 2.6 times the measured."}, "notes": ["BoltzTraP2 interpolated the bands from 759 irreducible k-points. The sums over the Fermi surface are at 300 K, without spin–orbit coupling. The plasma frequency is Drude's, unscreened. All electrons are taken to have one mean free path λ, which isn't calculated. Correlations that make electrons heavier are left out."], "structure": {"cell": {"a": 3.333, "c": 16.769}, "sites": [["Sc", "1a", 0, 0, 0], ["Sc", "2g", 0, 0, 0.1985], ["Sc", "2g", 0, 0, 0.3954], ["Zn", "2h", 0.5, 0.5, 0.0997], ["Zn", "2h", 0.5, 0.5, 0.2973], ["Al", "1d", 0.5, 0.5, 0.5]], "relaxed_in": "r²SCAN", "starting_structure": "a calculated one from the Alexandria database"}, "values": {"plasma_frequency_eV": 3.79, "rms_fermi_velocity_1e5_m_per_s": 3.94, "resistivity_times_mean_free_path_1e-16_ohm_m2": 14.8, "lowest_plasma_frequency_eV": 3.39, "highest_plasma_frequency_eV": 3.97, "resistivity_times_mean_free_path_along_best_axis_1e-16_ohm_m2": 13.1, "resistivity_times_mean_free_path_along_worst_axis_1e-16_ohm_m2": 19.9}, "ground_state": {"method": "r²SCAN", "program": "dft", "energy_above_hull_meV_per_atom": 0, "magnetic_order": "none"}, "notes_on_the_results": {"notes": ["The plasma frequency is 3.97 eV in the ab plane and 3.39 along c, with a root mean square of 3.79. On their own k-mesh, these sums have 0.66 states per eV and atom at the Fermi level.", "The resistivity times λ is 13.1 × 10⁻¹⁶ Ω m² in the ab plane and 19.9 along c, with a harmonic mean of 14.8."]}, "run_times": {"this_property": ["r²SCAN single point with band energies (10 atoms, 288 k-points, bands at 56 k-points): 15 s on 4 vCPUs (AMD EPYC).", "r²SCAN single point with band energies, 6 runs (10 atoms, 288 k-points): from 10 s (bands at 128 k-points) to 19 s (bands at 759 k-points) on 16 vCPUs (AMD EPYC), summing to 94 s.", "BoltzTraP2, band interpolation and Boltzmann transport, 4 runs (10 atoms, 9 bands): from 4 s (56 irreducible k-points) to 11 s (759 irreducible k-points) on 4 vCPUs (AMD EPYC), summing to 28 s.", "Together these used 28 vCPU-minutes."]}}